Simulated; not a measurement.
{"formula": "NiZn3", "space_group": "I4/mmm", "property": "Bader charges", "method": {"name": "r²SCAN, with Bader's analysis of the density", "program": "our DFT code", "known_error": "In our tests on over 100 crystals, our DFT code's and VASP's mean charges of an element differed by 0.01 e in the median, and by about 0.3 e at most, in perchlorates, where our DFT code's match a calculation with all the electrons."}, "notes": ["A Bader charge is not an oxidation state: in a salt it's usually smaller, and in an alloy it also counts how the atoms share the space.", "Our own script averages the atoms' charges, and gives any maximum of the density on a bond between two like atoms of a non-metal or metalloid to those atoms.", "Electrons between the atoms, as in an electride, count as an atom's unless the density has a maximum there."], "caution": "The crystal's structure or ground state is in some doubt; see the notes after the results.", "structure": {"cell": {"a": 3.686, "c": 14.79}, "sites": [["Ni", "4e", 0, 0, 0.1232], ["Zn", "4c", 0, 0.5, 0], ["Zn", "4d", 0, 0.5, 0.25], ["Zn", "4e", 0, 0, 0.3742]], "relaxed_in": "r²SCAN", "starting_structure": "a calculated one from the Alexandria database"}, "values": {"mean_charges_e": {"Ni": -0.3, "Zn": 0.1}, "mean_basin_volumes_Å3": {"Ni": 13.0, "Zn": 12.4}}, "ground_state": {"method": "r²SCAN", "program": "our DFT code", "energy_above_hull_meV_per_atom": 38, "magnetic_order": "none"}, "notes_on_the_results": {"notes": ["The remaining notes are on the crystal's structure and ground state.", "Another structure of this formula, one from the Materials Project in space group I4/mmm too but with its atoms arranged differently, lies 5 meV per atom below the crystal."]}, "run_times": {"this_property": ["Our DFT code, r²SCAN single point with Bader charges (8 atoms, 1,125 k-points): 29 s on 4 vCPUs (Intel Xeon)."]}}